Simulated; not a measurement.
{"formula": "CsRb3K4Br8", "space_group": "R-3m", "property": "orbital make-up of the electronic states", "method": {"name": "r²SCAN+rVV10, with Löwdin's projections of the states", "program": "our DFT code", "known_error": "In our tests on 61 crystals, our DFT code and VASP agreed within 0.05 eV on a centre and 1 point on a share nine times in ten, but another choice of orbitals often changes a share by 10 to 60% of itself, and typically moves a centre by 0.1 eV, or by 0.3 for an early metal's d and 0.7 for a metal's p."}, "notes": ["Our DFT code projects the states on free atoms' orbitals, made orthogonal by Löwdin's method, and our own script averages over energy, so counts and shares are approximate.", "A shell's centre is the mean energy of the middle 80% of its filled states, over all its element's atoms, and its marks are the means around their 10% and 90% points. Its count includes its share of the bonds, so a formally empty shell has one too.", "Energies are from the valence-band top, and states are counted down to −17 eV. A shell may have gaps between its marks, so its centre is a mean and needn't be a level. Weight in a distant band can pull a mark far out, and the centre too.", "The shares of the highest filled and the lowest empty state are means over any states that are degenerate with them. Those within 0.3 eV can differ, since a flatter band nearby can outweigh that state.", "The empty d shell of Cs isn't projected on, so the other atoms' shares take in part of that weight.", "These states are calculated without spin–orbit coupling, which would split Br 4p, Cs 5p and Rb 4p.", "The remaining notes are on the crystal's structure and ground state.", "The gap of a halide in r²SCAN+rVV10 is typically 25 to 35% too narrow, by our tests."], "caution": "Some of these results are doubtful; see the notes after them.", "structure": {"cell": {"a": 9.514, "c": 23.474}, "sites": [["Cs", "3a", 0, 0, 0], ["Rb", "9e", 0.5, 0, 0], ["K", "3b", 0, 0, 0.5], ["K", "9d", 0.5, 0, 0.5], ["Br", "6c", 0, 0, 0.2458], ["Br", "18h", 0.1631, 0.8369, 0.5772]], "relaxed_in": "r²SCAN+rVV10", "starting_structure": "a calculated one from the Alexandria database"}, "values": {"filled_shells": {"Cs 5p": {"electrons_per_atom": 6.0, "centre_eV": -6.19, "lower_mark_eV": -6.2, "upper_mark_eV": -6.0}, "Rb 4p": {"electrons_per_atom": 6.0, "centre_eV": -8.83, "lower_mark_eV": -8.9, "upper_mark_eV": -8.8}, "K 3p": {"electrons_per_atom": 6.0, "centre_eV": -11.45, "lower_mark_eV": -11.6, "upper_mark_eV": -11.2}, "Br 4p": {"electrons_per_atom": 5.8, "centre_eV": -0.44, "lower_mark_eV": -0.9, "upper_mark_eV": -0.2}}, "shares_within_0.3_eV_of_the_valence_band_top_percent": {"Br 4p": 98, "the rest": 2}, "shares_within_0.3_eV_of_the_conduction_band_bottom_percent": {"Br 4p": 2, "the rest": 98}, "shares_of_the_highest_filled_state_percent": {"Br 4p": 98, "the rest": 2}, "shares_of_the_lowest_empty_state_percent": {"the rest": 100}}, "ground_state": {"method": "r²SCAN+rVV10", "program": "our DFT code", "energy_above_hull_meV_per_atom": 14, "magnetic_order": "none"}, "notes_on_the_results": {"notes": ["The highest energy at which Cs 5p holds most of the states is −6.13 eV, and the next band begins 5.00 eV above that. The highest energy at which Rb 4p holds most of the states is −8.73 eV, and the next band begins 2.50 eV above that. The highest energy at which K 3p holds most of the states is −11.18 eV, and the next band begins 2.30 eV above that.", "The rest of the states lies in shells that aren't named, such as most elements' outer s, or in no orbital, as between the atoms. At the conduction-band bottom it is so large that the named shells are a poor description. Most metals' empty p shells aren't projected on, so their neighbours' counts and shares take in part of that weight."]}, "run_times": {"this_property": ["Our DFT code, r²SCAN+rVV10 single point with density of states (16 atoms, 4×4×4 k-mesh, 7×7×7 k-mesh for the density of states): 17 s on 16 vCPUs (AMD EPYC)."]}}